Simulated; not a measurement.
{"formula": "Hf2CuAuGa2", "space_group": "P3m1", "property": "relaxed structure and formation energy", "method": {"name": "r²SCAN", "program": "our DFT code", "known_error": "On alloys and other crystals with few anions or none in our tests, it missed measured formation enthalpies by 0.05 eV per atom and volumes by 1.5% on average. Its competing phases and elements may have used any of our builds. Put on one zero, their energies agreed within 0.13 meV per atom in nine of ten, but about one magnetic run in fifty ended in another state."}, "notes": ["A learned potential took the relaxation's first steps, and DFT finished it. No distortion of lower symmetry was looked for, except any that an order of spins or orbitals brings, so the crystal may be unstable against one.", "In our tests the cohesive energies of 22 transition metals missed by 0.4 eV per atom on average, and a compound carries its elements' errors in proportion.", "The states at the Fermi level are averaged over about 0.1 eV.", "A label such as Hf1 counts that element's sites, in the structure's order.", "The formation energy is relative to hcp Hf, fcc Cu, fcc Au and α-Ga.", "Our list of phases has no other structure of this formula, so none was compared."], "structure": {"cell": {"a": 4.248, "c": 6.586}, "sites": [["Hf", "1a", 0, 0, 0], ["Hf", "1a", 0, 0, 0.4857], ["Cu", "1b", "1/3", "2/3", 0.2054], ["Au", "1b", "1/3", "2/3", 0.7916], ["Ga", "1c", "2/3", "1/3", 0.2688], ["Ga", "1c", "2/3", "1/3", 0.6988]], "relaxed_in": "r²SCAN", "before_relaxation": {"source": "a calculated one from the Open Quantum Materials Database", "space_group": "P3m1", "cell": {"a": 4.295, "c": 6.586}, "sites": [["Hf", "1a", 0, 0, 0], ["Hf", "1a", 0, 0, 0.4859], ["Cu", "1b", "1/3", "2/3", 0.2074], ["Au", "1b", "1/3", "2/3", 0.789], ["Ga", "1c", "2/3", "1/3", 0.2668], ["Ga", "1c", "2/3", "1/3", 0.7025]]}}, "values": {"formation_energy_eV_per_atom": -0.505, "energy_above_hull_meV_per_atom": 21, "cohesive_energy_eV_per_atom": 4.79, "band_gap_eV": 0.0, "states_at_fermi_level_per_eV_per_atom": 0.24, "unenhanced_sommerfeld_coefficient_mJ_per_K2_per_mol_of_atoms": 0.56, "density_g_per_cm3": 12.21, "volume_Å3_per_atom": 17.16, "magnetic_order": "none", "formation_energy_with_spin_orbit_eV_per_atom": -0.524, "band_gap_with_spin_orbit_eV": 0.0, "states_at_fermi_level_with_spin_orbit_per_eV_per_atom": 0.24, "dimensions_of_bonding": 3, "is_polar": true, "nearest_neighbours_Å": {"Cu–Ga": 2.49, "Au–Ga": 2.53, "Hf–Cu": 2.8, "Hf–Ga": 2.83}, "neighbours": {"Hf1": "3 Cu at 2.80 Å, 3 Au at 2.81 Å, 6 Ga (3 at 3.02 and 3 at 3.15 Å) and 2 Hf at 3.20 and 3.39 Å", "Hf2": "6 Ga (3 at 2.83 and 3 at 2.84 Å), 3 Cu at 3.07 Å, 3 Au at 3.17 Å and 2 Hf at 3.20 and 3.39 Å", "Cu": "3 Ga at 2.49 Å, 1 Au at 2.73 Å and 6 Hf (3 at 2.80 and 3 at 3.07 Å)", "Au": "3 Ga at 2.53 Å, 1 Cu at 2.73 Å and 6 Hf (3 at 2.81 and 3 at 3.17 Å)", "Ga1": "3 Cu at 2.49 Å, 1 Ga at 2.83 Å and 6 Hf (3 at 2.84 and 3 at 3.02 Å)", "Ga2": "3 Au at 2.53 Å, 6 Hf (3 at 2.83 and 3 at 3.15 Å) and 1 Ga at 2.83 Å"}, "lowest_mixture_of_other_formulas": [{"formula": "HfAuGa", "space_group": "P6_3mc", "share_of_atoms": 0.5, "formation_energy_eV_per_atom": -0.586, "structure_is_from": "our own calculations"}, {"formula": "HfCuGa", "space_group": "P6_3mc", "share_of_atoms": 0.5, "formation_energy_eV_per_atom": -0.467, "structure_is_from": "Alexandria"}], "energy_above_that_mixture_meV_per_atom": 21}, "notes_on_the_results": {"notes": ["The values with spin–orbit coupling rest on a further run, with no atom moved. All the others leave it out. In our tests on six compounds, our DFT code and VASP differed by 0.01 eV per atom on average in the coupling's effect on the formation energy. The coupling's change in the states at the Fermi level is only rough, above all near a band's edge, since its tetrahedra aren't corrected for the bands' curvature.", "The hull is built from a list of measured and predicted phases of these elements, in the same method. Most of those were relaxed by a learned potential and then loosely by DFT, which in a few left the potential's cell as it was. Where a further search of such a phase's structure and magnetic order ended lower and lowers the hull, that result counts.", "No lower state came from starting with parallel spins.", "Its electrons could fill whole bands, but these overlap the next by at least 0.79 eV."]}, "run_times": {"relaxation_and_ground_state": ["The learned potential PET-MAD, first guess at the structure, which DFT may not use (6 atoms): 14 s on 4 vCPUs (AMD EPYC).", "Our DFT code, r²SCAN single point, 5 runs (6 atoms): from 10 s (108 k-points, spin-polarised) to 24 s (450 k-points, spin-polarised, light settings) on 4 vCPUs (AMD EPYC), summing to 83 s.", "Our DFT code, r²SCAN relaxation (6 atoms, 450 k-points, 5 steps): 32 s on 4 vCPUs (AMD EPYC).", "Our DFT code, r²SCAN single point with band energies (6 atoms, 450 k-points, bands at 231 k-points): 32 s on 4 vCPUs (AMD EPYC).", "Our DFT code, r²SCAN single point with density of states (6 atoms, 240 k-points, 1,920-point k-mesh for the density of states): 21 s on 4 vCPUs (AMD EPYC).", "Our DFT code, r²SCAN+SOC single point with density of states (6 atoms, 240 k-points, 1,920-point k-mesh for the density of states): 23 s on 16 vCPUs (AMD EPYC).", "Together these used 18 vCPU-minutes."]}}